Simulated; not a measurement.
{"formula": "Ca2Fe3B5", "space_group": "C2", "property": "electric field gradients and quadrupole couplings", "method": {"name": "r²SCAN", "program": "dft", "known_error": "In our tests on 74 crystals, none a known magnet or with a U, 83 quadrupole couplings lay typically 10% from the measured ones, but small ones can be far off, and in four salts with nearly degenerate d orbitals Fe's Mössbauer splittings were mostly 1.6 to 3 times too large."}, "notes": ["The gradients are for atoms at rest. Vzz is the tensor's principal value of largest size. A coupling is the size of eQVzz/h, for the isotope's tabulated quadrupole moment Q (Stone, IAEA, INDC(NDS)-0833, 2021). A site's number counts its element's sites in the structure's order.", "The remaining notes are on the crystal's structure and ground state.", "r²SCAN puts the magnetic metals Cr, Fe and Co too low in energy beside many of their compounds, so one that has been made can seem unstable, most of all where that element is among its competing phases.", "r²SCAN can give a metal moments that are too large, or that the real one lacks, and can choose the wrong order."], "caution": "Some of these results are doubtful; see the notes after them.", "structure": {"cell": {"a": 10.017, "b": 3.848, "c": 7.539, "beta": 123.82}, "sites": [["Ca", "4c", 0.1674, 0, 0.7599], ["Fe", "2a", 0, 0.2166, 0], ["Fe", "4c", 0.1351, 0.4874, 0.4065], ["B", "2b", 0, 0.4915, 0.5], ["B", "4c", 0.0282, 0.7186, 0.1241], ["B", "4c", 0.1433, 0.0053, 0.3241]], "relaxed_in": "r²SCAN", "starting_structure": "a calculated one from the Alexandria database"}, "values": {"sites": {"Ca": {"Vzz_1e21_V_per_m2": -2.88, "asymmetry": 0.45, "isotope": "43Ca", "quadrupole_coupling_size_MHz": 2.84, "highest_NQR_line_MHz": 0.596}, "Fe1": {"Vzz_1e21_V_per_m2": 6.28, "asymmetry": 0.89}, "Fe2": {"Vzz_1e21_V_per_m2": 1.15, "asymmetry": 0.8}, "B1": {"Vzz_1e21_V_per_m2": -1.91, "asymmetry": 0.13, "Vzz_axis": "towards a neighbouring Fe", "isotope": "11B", "quadrupole_coupling_size_MHz": 1.87, "highest_NQR_line_MHz": 0.938}, "B2": {"Vzz_1e21_V_per_m2": 1.66, "asymmetry": 0.34, "Vzz_axis": "at 80° to its shortest bond (to B)", "isotope": "11B", "quadrupole_coupling_size_MHz": 1.63, "highest_NQR_line_MHz": 0.83}, "B3": {"Vzz_1e21_V_per_m2": 1.48, "asymmetry": 0.28, "Vzz_axis": "at 88° to its shortest bond (to B)", "isotope": "11B", "quadrupole_coupling_size_MHz": 1.45, "highest_NQR_line_MHz": 0.735}}}, "ground_state": {"method": "r²SCAN", "program": "dft", "energy_above_hull_meV_per_atom": 130, "magnetic_order": "antiferromagnetic"}, "notes_on_the_results": {"notes": ["By Löwdin's projections, B1's p orbital along the axis of Vzz holds 0.88 electrons, and the two across it 0.78 each on average; B2's p orbital along the axis of Vzz holds 0.83 electrons, and the two across it 0.96 each on average; B3's p orbital along the axis of Vzz holds 0.77 electrons, and the two across it 0.93 each on average. These counts move charge from anions to cations, so they compare only between sites with like neighbours, and to about 0.03 electron. In our tests an imbalance of under 0.2 electron followed the gradient poorly.", "At Ca, Fe1 and Fe2, a coarser mesh of k-points may change the gradient by up to a quarter, or by 0.04 × 10²¹ V/m² where it is small.", "The gradients are those of the magnetic state, whose order, uneven filling of the orbitals or slight distortion can give a site a gradient or an asymmetry that the structure's symmetry forbids. Where it makes a site's atoms differ, the largest is given. Vzz runs from +1.00 to +1.15 at Fe2. An NQR line leaves out the hyperfine field of that order, which would split it.", "Where the asymmetry is near 1, Vzz's sign and axis say little."]}, "run_times": {"this_property": ["r²SCAN single point with electric field gradients, 2 runs (20 atoms, spin-polarised): 2.0 min (384 k-points) and 4.5 min (800 k-points) on 16 vCPUs (AMD EPYC).", "r²SCAN single point (20 atoms, 384 k-points, spin-polarised): 3.0 min on 16 vCPUs (AMD EPYC).", "Together these used 2.5 vCPU-hours."]}}